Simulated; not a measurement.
{"formula": "TiB2", "space_group": "P6/mmm", "property": "core-level binding energy in X-ray photoemission", "of": {"line": "B 1s"}, "method": {"name": "HSE06 without the valence electrons' spin–orbit coupling, with a core electron lifted to the Fermi level on one atom in a supercell of 81 atoms, and the valence electrons relaxed (ΔSCF)", "program": "dft", "known_error": "In our tests without moments, this calculation in HSE06 missed 25 measured lines of B to Ti by 0.45 eV on average, mostly on the low side."}, "notes": ["The energies are the calculation's own, with no measured line to set their scale. In the supercell, the DFT code's search for a lower state of the electrons was off. Satellites, vibrations and surfaces are left out."], "structure": {"cell": {"a": 3.025, "c": 3.222}, "sites": [["Ti", "1a", 0, 0, 0], ["B", "2d", "1/3", "2/3", 0.5]], "relaxed_in": "r²SCAN", "starting_structure": "a measured one from the Crystallography Open Database"}, "values": {"binding_energy_from_the_fermi_level_eV": 187.79, "counted_from": "the Fermi level"}, "ground_state": {"method": "r²SCAN", "program": "dft", "energy_above_hull_meV_per_atom": 0, "magnetic_order": "none"}, "notes_on_the_results": {"notes": ["The same calculation in plain r²SCAN gives 187.96 eV. Part of that difference is the core's own, and alike in all of the element's crystals.", "The energies include +0.06 eV, by which a finer search of the k-points moves their zero in the ground state's own functional."]}, "run_times": {"this_property": ["HSE06 single point (3 atoms, 12×12×12 k-mesh): 48 s on 16 vCPUs (AMD EPYC).", "HSE06 ΔSCF core-level binding energy from a ground state and a spin-polarised core-hole run (81 atoms, 4×4×4 k-mesh): 77 min on 32 vCPUs (AMD EPYC).", "r²SCAN single point (3 atoms, 12×12×12 k-mesh): 4 s on 4 vCPUs (Intel Xeon).", "r²SCAN ΔSCF core-level binding energy from a ground state and a spin-polarised core-hole run (81 atoms, 4×4×4 k-mesh): 68 s on 16 vCPUs (AMD EPYC).", "Together these used 42 vCPU-hours."]}}